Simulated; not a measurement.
{"guest": "Mo", "face": "Ti(0001)", "about": "Mo in place of Ti, from the face inwards. That bears on whether it gathers at the face of a growing film of Ti, or is buried in it.", "method": "Plane-wave PAW DFT in VASP 6.6.1, with its usual datasets at 450 eV. rev-vdW-DF2 made the structures, from the proposals of the learned potential PET-MAD. RPBE, BEEF-vdW and r²SCAN+rVV10 are single points on those, with all lengths scaled to each one's own lattice. The face is an ideal one, in a small cell with no other defect, and energies are electronic unless they say otherwise. The slab is Ti42, 11.5 Å thick with its lowest 14 atoms held, in a cell of 0.51 nm² by 25 Å. Its k-mesh is 3×3 for structures and 5×5 for energies, which are extrapolated from a Gaussian smearing of 0.2 eV, and have a dipole correction. The slab's runs have no spin, and each state was tested for a magnet from one start in rev-vdW-DF2. Against rev-vdW-DF2's, lengths are +1.8% in RPBE, +0.7% in BEEF-vdW, +0.6% in r²SCAN+rVV10. The guest is counted from solid Mo, and the atom that it replaces from solid Ti.", "search": "One Ti atom was replaced in each of 3 of its planes. At each site, PET-MAD relaxed 32 starts up to 1.5 Å off the site, and DFT the lowest one or two that stayed within 2.4 Å of it and left the other atoms on theirs. Any structure in which whole planes of the film had slid was set aside, even if lower, since these values are for the unfaulted film. The guest may be lower between the atoms, on top of the face, or where a neighbour has filled the site, none of which is sought here, and nor is any barrier.", "known_errors": ["Our check against measurements, mostly quoted ones, had only lone atoms in pure metals, with no halogen and only two on a lattice site. It added the interstitials' zero-point energies. For the deepest H's energy against the enthalpy of solution in the bulk, in 14 cases (H), rev-vdW-DF2 was off by a mean 0.11 eV (24% of their mean size), and by 21% in the changes between them, which met our mark. The first figure is 42% in RPBE, 52% in BEEF-vdW and 23% in r²SCAN+rVV10. For the face's state against the deepest, beside the enthalpy of segregation, in 15 cases (C, S, Si and H), rev-vdW-DF2 was off by a mean 0.29 eV (23% of their mean size), and by 56% in the changes between them, which missed our mark. The first figure is 25% in RPBE, 25% in BEEF-vdW and 30% in r²SCAN+rVV10. Those on a lattice site were off by 0.70 eV (50%) and 0.75 eV (79%), against measurements that we had marked beforehand as weak.", "In random samples, the differences between a case's states and tops moved by a mean 0.01 eV (1% of their mean size) and at most 0.10 eV, in 174 cases, with two more k-points each way in rev-vdW-DF2. Lone atoms' formation energies then moved by a mean 0.01 eV (1% of their mean size) and at most 0.14 eV, in 171 cases. The Bader charges' grid wasn't tested.", "Our DFT code, a second code with its own datasets, differed on the energies between states and tops by a mean 0.02 eV (1% of their mean size) and at most 0.14 eV, in 122 cases, and in r²SCAN+rVV10 by a mean 0.02 eV (1% of their mean size) and at most 0.15 eV, in 122 cases. It didn't repeat the formation energies.", "On lattice sites, a larger slab moved those differences in rev-vdW-DF2 by a mean 0.11 eV (13% of their mean size) and at most 0.53 eV, in 18 cases, and the formation energies by a mean 0.09 eV (5% of their mean size) and at most 0.59 eV, in 20 cases.", "Between the atoms, a larger slab moved those differences in rev-vdW-DF2 by a mean 0.08 eV (4% of their mean size) and at most 0.37 eV, in 9 cases, and the formation energies by a mean 0.05 eV (4% of their mean size) and at most 0.20 eV, in 9 cases.", "With three times the starts, on the same potential, 1 of 119 states and 1 of 15 tops were new or over 0.05 eV lower."], "sites": [{"site_under_the_outermost_atoms_Å": 0.0, "the_guest_lies": "in the site", "formation_energy_eV": {"rev-vdW-DF2": 0.27, "RPBE": 0.22, "BEEF-vdW": 0.23, "r²SCAN+rVV10": 0.18, "range": "0.09 eV, 40% of their mean size", "signs": "agree"}, "energy_over_that_at_4.5_Å_eV": {"rev-vdW-DF2": -0.14, "RPBE": -0.25, "BEEF-vdW": -0.22, "r²SCAN+rVV10": -0.36, "range": "0.22 eV, 91% of their mean size", "signs": "agree"}, "in_rev-vdW-DF2": {"move_off_the_site_Å": 0.5, "height_over_the_clean_face's_outermost_atoms_Å": -0.5, "nearest_neighbours_Å": {"Ti": [2.51, 2.51, 2.51, 2.96, 2.97, 2.97, 2.99, 3.0, 3.0]}, "bader_charge_e": -1.58, "largest_move_of_a_film_atom_Å": 0.17, "it_and_its_neighbours_Å": "Mo 0.00 0.00 -0.50; Ti 1.78 -0.35 -2.23; Ti -0.60 1.72 -2.22; Ti -1.20 -1.37 -2.22; Ti 2.75 0.92 0.05; Ti -0.59 -2.85 0.05; Ti -2.19 1.93 0.05; Ti 2.21 -1.94 0.04; Ti 0.56 2.89 0.05; Ti -2.79 -0.95 0.04"}}, {"site_under_the_outermost_atoms_Å": 2.2, "the_guest_lies": "in the site", "formation_energy_eV": {"rev-vdW-DF2": 0.36, "RPBE": 0.42, "BEEF-vdW": 0.4, "r²SCAN+rVV10": 0.45, "range": "0.09 eV, 22% of their mean size", "signs": "agree"}, "energy_over_that_at_4.5_Å_eV": {"rev-vdW-DF2": -0.05, "RPBE": -0.06, "BEEF-vdW": -0.05, "r²SCAN+rVV10": -0.09, "range": "0.04 eV, of values near zero", "signs": "agree"}, "in_rev-vdW-DF2": {"move_off_the_site_Å": 0.31, "height_over_the_clean_face's_outermost_atoms_Å": -2.33, "nearest_neighbours_Å": {"Ti": [2.58, 2.61, 2.69, 2.71, 2.77, 2.78, 2.85, 2.88, 2.94, 3.06, 3.09]}, "bader_charge_e": -1.78, "largest_move_of_a_film_atom_Å": 0.33, "it_and_its_neighbours_Å": "Mo 0.00 0.00 -2.33; Ti -1.43 -0.14 -0.19; Ti 1.23 0.80 -0.17; Ti -1.57 0.06 -4.52; Ti 1.23 0.99 -4.53; Ti -2.14 1.75 -2.19; Ti 0.73 2.68 -2.20; Ti 2.14 -1.86 -2.12; Ti -0.44 -2.83 -2.07; Ti 0.65 -1.83 -4.55; Ti -2.79 -1.25 -2.22; Ti 2.97 0.83 -2.20"}}, {"site_under_the_outermost_atoms_Å": 4.5, "the_guest_lies": "in the site", "formation_energy_eV": {"rev-vdW-DF2": 0.42, "RPBE": 0.48, "BEEF-vdW": 0.45, "r²SCAN+rVV10": 0.53, "range": "0.11 eV, 23% of their mean size", "signs": "agree"}, "in_rev-vdW-DF2": {"move_off_the_site_Å": 0.39, "height_over_the_clean_face's_outermost_atoms_Å": -4.51, "nearest_neighbours_Å": {"Ti": [2.7, 2.7, 2.74, 2.75, 2.76, 2.77, 2.94, 2.96, 3.05, 3.07, 3.12, 3.12]}, "bader_charge_e": -1.77, "largest_move_of_a_film_atom_Å": 0.22, "it_and_its_neighbours_Å": "Mo 0.00 0.00 -4.51; Ti 0.33 2.68 -4.54; Ti 2.61 0.68 -4.53; Ti -0.81 1.26 -6.81; Ti 1.35 -0.62 -2.19; Ti 1.37 -0.65 -6.82; Ti -0.83 1.29 -2.20; Ti 2.01 -2.14 -4.54; Ti -2.43 1.68 -4.53; Ti -2.84 -1.11 -4.53; Ti -0.68 -3.00 -4.55; Ti -1.35 -1.52 -2.15; Ti -1.34 -1.57 -6.85"}}], "doubts": ["Some of these results are doubtful; see the notes after them."], "notes_on_the_results": {"doubts": ["The clean slab is 0.02 eV lower with spin in rev-vdW-DF2, with a moment of 5.1 μB. Every method's energy includes that gain, and the structure wasn't relaxed with it."]}, "run_times": ["rev-vdW-DF2 single points on a crystal at several volumes in VASP, 2 runs (1 to 2 atoms): 353 to 539 s each on 16 vCPUs (AMD EPYC).", "RPBE single points on a crystal at several volumes in VASP, 2 runs (1 to 2 atoms): 25 to 63 s each on 16 vCPUs (AMD EPYC).", "BEEF-vdW single points on a crystal at several volumes in VASP, 2 runs (1 to 2 atoms): 420 to 542 s each on 16 vCPUs (AMD EPYC).", "r²SCAN+rVV10 single points on a crystal at several volumes in VASP, 2 runs (1 to 2 atoms): 94 to 160 s each on 16 vCPUs (AMD EPYC).", "a search with the learned potential PET-MAD, 4 runs (42 atoms): 29 to 66 s each on 16 vCPUs (AMD EPYC).", "rev-vdW-DF2 relaxation of a slab in VASP, with the learned potential PET-MAD choosing the steps, 7 runs (42 atoms): 1,510 to 2,596 s each on 16 vCPUs (AMD EPYC).", "rev-vdW-DF2 single point on a slab in VASP, with Bader's charges by critic2, 5 runs (42 atoms): 1,063 to 3,262 s each on 16 vCPUs (AMD EPYC, Intel Xeon).", "RPBE, BEEF-vdW and r²SCAN+rVV10 single points on a slab in VASP, 4 runs (42 atoms): 4,709 to 7,223 s each on 16 vCPUs (AMD EPYC, Intel Xeon).", "rev-vdW-DF2 test for spin in VASP, 3 runs (42 atoms): 8,605 to 10,992 s each on 16 vCPUs (AMD EPYC, Intel Xeon).", "rev-vdW-DF2 test for spin in VASP (42 atoms): 6,461 s on 32 vCPUs (AMD EPYC)."]}